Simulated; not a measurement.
{"formula": "ScTaO4", "space_group": "P2/c", "property": "surface energy and band edges", "of": {"face": "(0 1 0)", "termination": "2 O, with Sc at 0.35 Å beneath it as cut"}, "method": {"name": "r²SCAN on a slab, with HSE06 for the band edges that are marked so", "program": "dft", "known_error": "In our tests on ten faces, ionisation energies were on average 0.4 eV off in HSE06 and 0.8 in r²SCAN, and up to 1.1 and 1.7 too low (MgO), and seven faces' affinities 0.3 and 0.4 eV off on average, and up to 0.9 and 1.2; the surface energy is untested."}, "notes": ["The cut breaks 16.3 Sc–O (2.18 Å) bonds per nm², for the two new faces together.", "The slab is bare and stoichiometric. A learned potential (PET-OMat) chose its cut and starting positions, from which r²SCAN relaxed it, with its middle held. A reconstruction may have been missed.", "The values leave out spin–orbit coupling.", "The remaining notes are on the crystal's structure and ground state.", "In a wide-gap oxide of Ti, V, Nb, Ta, Mo or W, the gap in r²SCAN is typically 0 to 15% below the measured edge of absorption, by our tests."], "caution": "The crystal's structure or ground state is in some doubt; see the notes after the results.", "values": {"surface_energy_J_per_m2": 1.05, "ionisation_energy_eV": 7.37, "electron_affinity_eV": 2.7, "ionisation_energy_hse06_eV": 8.11, "electron_affinity_hse06_eV": 2.28, "gap_at_face_eV": 4.66, "tensile_surface_stress_averaged_over_directions_N_per_m": 1.6, "outer_atoms_move_out_from_slab_middle_A": {"O": 0.02}}, "structure": {"cell": {"a": 4.807, "b": 5.69, "c": 5.11, "beta": 91.42}, "sites": [["Sc", "2e", 0, 0.1771, 0.25], ["Ta", "2f", 0.5, 0.6778, 0.25], ["O", "4g", 0.2358, 0.1159, 0.5944], ["O", "4g", 0.2824, 0.3932, 0.0646]], "relaxed_in": "r²SCAN", "starting_structure": "a calculated one from the Materials Project", "slab": {"atoms": 36, "thickness_A": 17.1, "surface_cell": {"a": 4.81, "b": 5.11, "gamma": 91.4}}}, "ground_state": {"method": "r²SCAN", "program": "dft", "energy_above_hull_meV_per_atom": 0, "magnetic_order": "none"}, "notes_on_the_results": {"notes": ["The remaining notes are on the crystal's structure and ground state.", "Learned potentials relaxed some other structures of this formula and put them higher, and DFT didn't calculate them, so one may still be lower."]}, "run_times": {"this_property": ["The learned potential PET-OMat, first guess at the structure, which DFT may not use (12 atoms): 17 s on 4 vCPUs (AMD EPYC).", "The learned potential PET-OMat, screening and relaxations of candidate slabs, 3 runs (at most 128 atoms): from 50 s (1 face) to 6.3 min (14 faces) on 16 vCPUs, summing to 8.8 min.", "r²SCAN relaxation in a fixed cell, 6 runs (cell with vacuum): from 24 s (24 atoms, 12 k-points, 4 steps) to 2.1 min (60 atoms, 12 k-points, 8 steps) on 16 vCPUs, summing to 6.2 min.", "r²SCAN single point, 7 runs: from 4 s (12 atoms, 100 k-points) to 17 s (36 atoms, 6 k-points, cell with vacuum) on 4 vCPUs (AMD EPYC), summing to 66 s.", "r²SCAN single point, 5 runs (cell with vacuum): from 6 s (24 atoms, 20 k-points) to 23 s (60 atoms, 15 k-points) on 16 vCPUs (AMD EPYC), summing to 56 s.", "r²SCAN single point with band energies, 3 runs (cell with vacuum): from 22 s (36 atoms, 20 k-points, bands at 38 k-points) to 1.9 min (60 atoms, 15 k-points, bands at 29 k-points) on 16 vCPUs, summing to 3.2 min.", "r²SCAN single point with band energies, 2 runs (12 atoms, bands at 1 k-point): 3 s (40 k-points) and 3 s (54 k-points) on 4 vCPUs (AMD EPYC).", "HSE06 single point with band energies (12 atoms, 40 k-points, bands at 9 k-points): 44 s on 16 vCPUs (Intel Xeon).", "HSE06 single point, 3 runs (cell with vacuum): from 90 s (24 atoms, 9 k-points) to 3.1 min (36 atoms, 6 k-points) on 16 vCPUs (AMD EPYC), summing to 6.3 min.", "Together these used 7.1 vCPU-hours.", "These runs were for 3 cuts of its faces together."]}}